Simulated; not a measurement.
{"formula": "HfAl3", "space_group": "I4/mmm", "property": "a structure, formation energy and energy above competing phases from up to four learned potentials", "method": {"name": "a look by learned potentials, starting from the crystal as relaxed in r²SCAN", "program": "UPET 0.3.1; MACE 0.3.16; ASE 3.30", "run_in": "the learned potential PET-MAD", "as_run": ["Learned potentials relaxed the crystal again, with its symmetry kept, so the structure and all values here come from their relaxations and not from DFT's. They give no moments and no gap. This is PET-MAD's structure."], "in_general": "Up to four learned potentials, and not DFT, relax the crystal, its elements and its likeliest competing phases: PET-MAD 1.6 and PET-OMATPES, which learned r²SCAN, and PET-OMat and MACE-MPA-0, which learned PBE. The first that suits it gives the values. None has dispersion or tells magnetic orders apart. For nine in ten dense, nonmagnetic crystals, volume was within 1% of r²SCAN's, and energy above competing phases within 25 meV per atom. ASE relaxes each structure, and our own scripts compare their energies. A gas is taken as a solid, with a fixed correction to r²SCAN's gas in the potentials that learned that functional."}, "notes": ["potential | learned from | space group | volume (Å³ per atom) | formation energy (eV per atom) | height above the lowest mixture (meV per atom) | height above the formula's lowest other listed structure (meV per atom)", "Fixed settings of the potentials' relaxations of a crystal and its competing phases, unless a run says otherwise: BFGS moves the atoms and the cell together, in steps of up to 0.15 Å, until the forces are under 0.003 eV/Å or ten energies in a row lie within 0.04 meV per atom. It stops after 300 steps, or fewer in a cell of over 20 atoms, and has then settled only if its energy moved by under 2 meV per atom in the last fifth of those steps."], "structure": {"cell": {"a": 3.974, "c": 17.07}, "sites": [["Hf", "4e", 0, 0, 0.1194], ["Al", "4c", 0, 0.5, 0], ["Al", "4d", 0, 0.5, 0.25], ["Al", "4e", 0, 0, 0.3749]], "relaxed_in": "r²SCAN", "starting_structure": "a calculated one from the Materials Project"}, "values": {"volume_in_a_learned_potential_at_its_own_relaxed_structure_in_Å³_per_atom": 16.85, "formation_energy_in_a_learned_potential_at_its_own_relaxed_structures_in_eV_per_atom": -0.418, "energy_above_competing_phases_in_a_learned_potential_at_its_own_relaxed_structures_in_meV_per_atom": -36}, "notes_on_the_results": {"notes": ["Learned potentials relaxed the crystal again, with its symmetry kept, so the structure and all values here come from their relaxations and not from DFT's. They give no moments and no gap. This is PET-MAD's structure.", "Relaxed HfAl₃: space group I4/mmm, 8 atoms in the primitive cell, 16.85 Å³ per atom, 6.39 g/cm³", "{\"group\": \"I4/mmm\", \"cell\": {\"a\": 3.981, \"c\": 17.01}, \"sites\": [[\"Hf\", \"4e\", 0, 0, 0.1188], [\"Al\", \"4c\", 0, 0.5, 0], [\"Al\", \"4d\", 0, 0.5, 0.25], [\"Al\", \"4e\", 0, 0, 0.3744]]}", "Neighbours: Hf has 12 Al (4 at 2.82, 4 at 2.84 and 4 at 2.99 Å) [cuboctahedron]. Al1 has 8 Al (4 at 2.82 and 4 at 2.92 Å) and 4 Hf at 2.84 Å [cuboctahedron]. Al2 has 8 Al (4 at 2.82 and 4 at 2.90 Å) and 4 Hf at 2.99 Å [cuboctahedron]. Al3 has 4 Hf at 2.82 Å and 8 Al (4 at 2.90 and 4 at 2.92 Å) [cuboctahedron]. The shortest Hf–Hf distance is 3.98 Å.", "PET-MAD | r²SCAN | I4/mmm | 16.85 | −0.418 | −36 | 0", "PET-OMATPES | r²SCAN | I4/mmm | 16.82 | −0.428 | −48 | −12", "PET-OMat | PBE | I4/mmm | 17.16 | −0.381 | −46 | −2", "MACE-MPA-0 | PBE | I4/mmm | 16.92 | −0.385 | −46 | 5", "Each potential's energies are on its own scale. It relaxed the elements too, and the listed phases that were likeliest to compete: 3 compounds of other formulas and 2 other structures of this formula. In PET-MAD the energy above these competing phases is −36 meV per atom, which is the height above the mixture. The crystal lies within 5 meV per atom of the lowest other listed structure in that potential, which counts as a tie.", "In PET-MAD and PET-OMATPES, the lowest mixture is 75% HfAl₂ (from the Materials Project, space group P6_3/mmc) and 25% elemental Al (space group Fm-3m), by atoms. In PET-OMat and MACE-MPA-0, it is 60% HfAl₂ (from the Materials Project, space group P6_3/mmc) and 40% HfAl₇ (from Alexandria, space group Fm-3m), by atoms. In PET-MAD, PET-OMATPES and MACE-MPA-0, the formula's lowest other listed structure is HfAl₃ (from the Materials Project, space group I4/mmm). In PET-OMat, it is HfAl₃ (from the Materials Project, space group Pm-3m).", "Relaxing the crystal took 9 steps in PET-MAD, 8 steps in PET-OMATPES (from PET-MAD's result), 9 steps in PET-OMat and 10 steps in MACE-MPA-0."]}, "run_times": {"this_calculation": ["The learned potentials MACE-MPA-0, PET-MAD, PET-OMat and PET-OMATPES, relaxation in each, 10 runs: from 16 s (1 atom) to 32 s (10 atoms) on 4 vCPUs, summing to 4.1 min."]}}